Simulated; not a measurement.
{"material": "amorphous Fe₆₇B₂₀W₈Zr₅", "nominal_atomic_percent": {"B": 20.0, "Fe": 67.0, "W": 8.0, "Zr": 5.0}, "how_its_cells_were_made": "The learned potential PET-OMat-S 1.0 cooled 4 melts of about 100 atoms (starting temperature 3600 to 4000 K) at 98 to 110 K/ps, with its pressure corrected to DFT's, to 45% of their starting temperature, and then to 300 K in a few ps. VASP, in r²SCAN at one k-point, with collinear spin from a ferromagnetic start, then relaxed each glass's atoms and volume at 0 K. So fast a quench leaves more disorder than a real glass has, and the composition may really crystallise or unmix.", "cell": "Number 1 of 4. One cell's values scatter about the glass's.", "atoms_in_the_cell": {"B": 20, "Fe": 67, "W": 8, "Zr": 5}, "structure": {"method": "A learned potential's quench, relaxed in r²SCAN by VASP.", "cubic_cell_side_angstrom": 10.449, "positions_angstrom": {"B": [[6.26, 1.92, 3.15], [0.64, 7.98, 0.29], [2.85, 5.5, 4.39], [2.48, 9.38, 7.98], [8.76, 2.95, 5.58], [8.68, 8.53, 8.52], [3.82, 0.37, 0.16], [5.53, 2.19, 8.49], [7.39, 0.27, 6.52], [1.04, 6.76, 7.53], [9.76, 7.34, 5.29], [4.71, 8.33, 1.71], [0.7, 7.74, 4.25], [3.6, 6.3, 9.52], [3.14, 7.97, 2.76], [9.42, 4.15, 9.81], [4.92, 2.55, 2.23], [7.48, 7.05, 0.58], [3.44, 3.31, 1.05], [0.82, 4.18, 6.5]], "Fe": [[7.25, 2.28, 7.31], [9.34, 9.05, 3.95], [9.18, 8.12, 1.66], [4.91, 5.99, 7.91], [2.83, 5.25, 0.98], [9.64, 2.89, 7.62], [5.99, 4.18, 3.49], [0.06, 5.1, 8.06], [4.69, 8.86, 3.86], [6.22, 0.54, 9.43], [8.23, 0.66, 0.54], [1.96, 9.71, 10.11], [1.58, 6.48, 9.58], [0.99, 4.1, 9.95], [10.33, 5.33, 1.4], [8.46, 0.33, 8.38], [9.35, 2.99, 1.3], [7.32, 8.92, 10.18], [8.14, 4.81, 8.19], [7.64, 4.93, 0.28], [9.97, 2.0, 3.63], [4.74, 2.97, 5.0], [7.01, 6.86, 8.77], [2.26, 1.94, 10.21], [5.1, 7.79, 6.12], [9.4, 5.02, 5.72], [1.11, 6.07, 5.57], [5.29, 4.42, 1.16], [7.33, 5.94, 2.33], [9.69, 6.43, 3.43], [2.88, 7.55, 4.79], [6.79, 8.99, 7.49], [9.74, 9.59, 10.08], [9.2, 6.92, 7.23], [3.2, 1.51, 1.89], [1.06, 8.42, 2.29], [1.8, 6.29, 2.89], [1.81, 2.9, 7.91], [0.93, 8.44, 6.25], [0.53, 8.41, 8.55], [4.42, 3.4, 7.27], [1.33, 3.2, 1.72], [2.87, 7.52, 0.76], [3.62, 4.1, 9.47], [6.78, 8.34, 2.24], [3.15, 9.73, 1.82], [3.62, 9.67, 6.21], [5.38, 0.82, 6.69], [0.58, 2.38, 5.65], [2.96, 1.58, 6.07], [2.14, 2.2, 3.83], [4.62, 5.5, 5.47], [2.59, 3.9, 5.57], [10.25, 1.83, 9.82], [6.95, 1.9, 5.02], [2.5, 5.19, 7.62], [6.77, 9.73, 4.79], [5.39, 6.6, 0.32], [9.08, 0.91, 5.64], [3.46, 4.03, 3.09], [7.83, 2.62, 9.57], [6.01, 4.21, 9.03], [2.97, 7.47, 7.27], [0.69, 4.31, 3.77], [8.99, 9.13, 6.41], [6.93, 2.65, 1.35], [4.84, 2.19, 0.04]], "W": [[8.4, 3.98, 3.54], [3.57, 0.89, 8.44], [4.49, 0.8, 4.02], [5.62, 0.14, 1.61], [6.88, 4.35, 6.04], [9.37, 6.72, 9.85], [8.04, 0.6, 2.94], [4.67, 6.34, 2.91]], "Zr": [[4.55, 8.7, 9.3], [1.54, 10.19, 4.43], [0.45, 0.5, 1.67], [0.66, 0.47, 7.58], [7.28, 6.96, 4.84]]}}, "density": {"method": "The volume that VASP's r²SCAN gave after the learned potential's quench.", "known_error": "Against 31 measured amorphous metals it was 3% high on average, and its root-mean-square error in a change was 9%.", "g_per_cm3": 8.56}}